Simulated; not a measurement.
{"formula": "Mg7Ag5In", "space_group": "Imm2", "property": "relaxed structure and formation energy", "method": {"name": "r²SCAN", "program": "dft", "known_error": "On alloys and other crystals with few anions or none in our tests, it missed measured formation enthalpies by 0.05 eV per atom and volumes by 1.5% on average. Its competing phases and elements may have used any of our builds. Put on one zero, their energies agreed within 0.13 meV per atom in nine of ten, but about one magnetic run in fifty ended in another state."}, "notes": ["A learned potential took the relaxation's first steps, and DFT finished it. No distortion of lower symmetry was looked for, except any that an order of spins or orbitals brings, so the crystal may be unstable against one.", "The hull is built from a list of measured and predicted phases of these elements, in the same method. Most of those were relaxed by a learned potential and then loosely by DFT, which in a few left the potential's cell as it was.", "In our tests the cohesive energies of 22 transition metals missed by 0.4 eV per atom on average, and a compound carries its elements' errors in proportion.", "The states at the Fermi level are averaged over about 0.1 eV.", "A label such as Mg1 counts that element's sites, in the structure's order.", "The formation energy is relative to hcp Mg, fcc Ag and tetragonal In.", "Our list of phases has no other structure of this formula, so none was compared."], "structure": {"cell": {"a": 5.543, "b": 9.661, "c": 9.731}, "sites": [["Mg", "2a", 0, 0, 0], ["Mg", "2a", 0, 0, 0.3592], ["Mg", "2b", 0, 0.5, 0.0364], ["Mg", "4d", 0, 0.3176, 0.7889], ["Mg", "4d", 0, 0.336, 0.3067], ["Ag", "2b", 0, 0.5, 0.5628], ["Ag", "8e", 0.2489, 0.2406, 0.5442], ["In", "2a", 0, 0, 0.6898]], "relaxed_in": "r²SCAN", "before_relaxation": {"source": "a calculated one from the Alexandria database", "space_group": "Imm2", "cell": {"a": 5.592, "b": 9.79, "c": 9.78}, "sites": [["Mg", "2a", 0, 0, 0], ["Mg", "2a", 0, 0, 0.3568], ["Mg", "2b", 0, 0.5, 0.0264], ["Mg", "4d", 0, 0.3237, 0.7746], ["Mg", "4d", 0, 0.3333, 0.2929], ["Ag", "2b", 0, 0.5, 0.5434], ["Ag", "8e", 0.2492, 0.2392, 0.5306], ["In", "2a", 0, 0, 0.6868]]}}, "values": {"formation_energy_eV_per_atom": -0.122, "energy_above_hull_meV_per_atom": 71, "cohesive_energy_eV_per_atom": 2.33, "band_gap_eV": 0.0, "states_at_fermi_level_per_eV_per_atom": 0.24, "unenhanced_sommerfeld_coefficient_mJ_per_K2_per_mol_of_atoms": 0.56, "density_g_per_cm3": 5.25, "volume_Å3_per_atom": 20.04, "magnetic_order": "none", "dimensions_of_bonding": 3, "is_polar": true, "nearest_neighbours_Å": {"Mg–Ag": 2.71, "Mg–In": 3.02}, "neighbours": {"Mg1": "6 Ag (2 at 2.84 and 4 at 2.90 Å), 1 In at 3.02 Å and 1 Mg at 3.50 Å", "Mg2": "1 In at 3.22 Å, 4 Ag at 3.25 Å and 9 Mg at 3.26 to 3.50 Å", "Mg3": "4 Ag at 2.71 Å, 6 Mg (2 at 2.98, 2 at 3.07 and 2 at 3.26 Å) and 2 In at 3.15 Å [icosahedron]", "Mg4": "5 Ag (1 at 2.82, 2 at 2.85 and 2 at 2.90 Å), 6 Mg at 2.98 to 3.52 Å and 1 In at 3.22 Å", "Mg5": "5 Ag (2 at 2.85, 1 at 2.95 and 2 at 3.00 Å), 5 Mg at 3.07 to 3.29 Å and 2 In at 3.39 Å", "Ag1": "6 Mg (2 at 2.82, 2 at 2.84 and 2 at 2.95 Å) and 4 Ag at 2.87 Å", "Ag2": "7 Mg at 2.71 to 3.25 Å, 3 Ag (1 at 2.76, 1 at 2.78 and 1 at 2.87 Å) and 1 In at 3.05 Å", "In": "10 Mg at 3.02 to 3.39 Å and 4 Ag at 3.05 Å"}, "lowest_mixture_of_other_formulas": [{"formula": "MgAg", "space_group": "Pm-3m", "share_of_atoms": 0.769, "formation_energy_eV_per_atom": -0.211, "structure_is_from": "the Materials Project"}, {"formula": "Mg2In", "space_group": "P-62m", "share_of_atoms": 0.231, "formation_energy_eV_per_atom": -0.13, "structure_is_from": "the Materials Project"}], "energy_above_that_mixture_meV_per_atom": 71}, "notes_on_the_results": {"notes": ["No lower state came from starting with parallel spins."]}, "run_times": {"relaxation_and_ground_state": ["The learned potential PET-MAD, first guess at the structure, which DFT may not use (13 atoms): 16 s on 4 vCPUs (AMD EPYC).", "r²SCAN single point, 2 runs (13 atoms): 16 s (32 k-points, spin-polarised) and 24 s (144 k-points, light settings) on 4 vCPUs.", "r²SCAN single point, 3 runs (13 atoms): from 9 s to 25 s (both of those: 144 k-points, spin-polarised, light settings) on 16 vCPUs, summing to 43 s.", "r²SCAN relaxation (13 atoms, 160 k-points, 5 steps): 9 s on 16 vCPUs (AMD EPYC).", "r²SCAN single point with band energies (13 atoms, 160 k-points, bands at 136 k-points): 21 s on 16 vCPUs (Intel Xeon).", "Together these used 23 vCPU-minutes."]}}